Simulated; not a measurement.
{"material": "amorphous Sn₆₈In₃₂ oxide", "family": "amorphous oxide semiconductors", "design": {"base": "Sn", "second": "In", "second_percent": 32, "third": null, "third_percent": 0, "fourth": null, "fourth_percent": 0}, "nominal_atomic_percent": {"In": 11.27, "O": 64.79, "Sn": 23.94}, "method": "One cell of this glass, which learned potentials quenched from the melt and DFT then relaxed. One cell's values scatter about the glass's. Springs kept the hot anions from pairing. So fast a quench leaves more disorder than a real glass has, and the composition may really crystallise or unmix. VASP then calculated the cells in r²SCAN+rVV10 at one k-point, without spin. A cell counts as relaxed if no force is over 0.15 eV/Å. A learned potential proposes how the ions follow a strain or a field, and directions in which it slides are pinned. That can leave one cell's modulus a fifth too high. The moduli are Voigt's averages, an upper bound. Neighbours are counted within 1.32 times the cation's usual distance to its three nearest anions, and their means are over the cations. The mean bond length averages each kind of bond's median. The formation energy is from the elements' crystals and molecules, whose runs had their own cutoff and k-meshes, with no correction. The electrons' responses are plain r²SCAN's. ε∞ is from our DFT code, by perturbation theory on a 3×3×3 mesh, with the cells as VASP had relaxed them. The ions' part of κ is VASP's, with Born charges from a finite field at one k-point. The spectrum is VASP's, of independent electrons on a 3×3×3 mesh, with the empty bands raised by HSE06's shift. Tauc's line is fitted where α is 30,000 to 200,000 per cm, and no gap is given where it ends well below the cells' lowest transitions. The index is at 633 nm, from our DFT code's ε∞, with that spectrum's dispersion.", "check_against_measurements": {"summary": "Against measurements on dense films and bulk glasses of oxides and oxynitrides, this method's mean error, and its root-mean-square error in a change, were: density 1% low and 5% (45 cases); Young's modulus 18% low and 21% (29 cases); index 1% high and 3% (34 cases); dielectric constant κ 3% low and 37% (76 cases); Tauc gap 13% low and 23% (31 cases, and 1 with no value). Over amorphous materials of all sorts, they were 1% high and 2% for 50 bond lengths, and 1% high and 13% for 53 coordination numbers. No formation energy or thermal conductivity was compared. Those cases had ε∞ from VASP's finite field at one k-point, so the index and κ with our DFT code's ε∞ haven't been compared with measurements.", "properties": {"density": {"bar": "met", "least_change_taken_as_resolved": "12%"}, "Young's modulus": {"bar": "missed, with an error in a change of 21% (23% among films), against a bar of 11% and 64% for predicting no change", "least_change_taken_as_resolved": "26%"}, "refractive index": {"bar": "missed, with an error in a change of 4.1% among films, against a bar of 3.5% and 19% for predicting no change", "least_change_taken_as_resolved": "7%"}, "dielectric constant κ": {"bar": "missed, with an error in a change of 37% (45% among films), against a bar of 15% and 90% for predicting no change", "least_change_taken_as_resolved": "57%"}, "mean bond length": {"bar": "missed, with an error in a change of 2.7% among films, against a bar of 2% and 22% for predicting no change", "least_change_taken_as_resolved": "4%"}, "mean coordination number": {"bar": "missed, with an error in a change of 13% (15% among films), against a bar of 10% and 69% for predicting no change", "least_change_taken_as_resolved": "17%"}}}, "atoms_in_the_cell": {"In": 12, "O": 66, "Sn": 24}, "density_g_per_cm3": 6.717, "youngs_modulus_gpa": 105.606, "mean_coordination": 5.833, "mean_bond_length_angstrom": 2.1, "formation_energy_ev_per_atom": -1.767, "static_dielectric_constant": 16.384, "refractive_index": 2.153, "bulk_modulus_gpa": 104.083, "shear_modulus_gpa": 39.675, "electronic_dielectric_constant": 4.389, "hse06_gap_between_levels_at_gamma_ev": 2.323, "failures": [], "structure_from_the_learned_potential": {"cubic_cell_side_angstrom": 10.951, "positions_angstrom": {"In": [[6.044, 7.905, 3.372], [7.35, 3.86, 8.953], [3.879, 4.373, 9.125], [3.959, 10.469, 8.32], [0.629, 7.334, 0.898], [6.854, 8.847, 6.396], [5.076, 2.323, 6.273], [6.023, 7.418, 9.372], [9.639, 0.911, 3.403], [9.31, 5.212, 0.475], [1.494, 1.976, 8.124], [1.384, 8.621, 6.369]], "O": [[7.245, 5.564, 10.261], [4.76, 1.397, 4.271], [10.461, 9.13, 5.46], [2.702, 9.959, 4.964], [0.986, 0.263, 6.677], [1.663, 8.651, 10.408], [10.424, 0.827, 8.841], [8.581, 4.605, 7.304], [10.895, 9.23, 8.231], [1.675, 7.645, 4.585], [5.672, 6.433, 1.855], [8.078, 4.516, 2.073], [1.939, 4.022, 8.462], [8.804, 7.684, 1.9], [4.544, 3.938, 4.993], [4.526, 4.746, 0.151], [0.053, 3.202, 6.865], [9.23, 3.622, 4.57], [3.003, 1.87, 6.564], [8.906, 7.523, 7.358], [10.319, 6.583, 10.255], [2.41, 7.277, 2.204], [0.777, 0.244, 3.507], [5.49, 4.099, 7.652], [6.451, 6.8, 7.079], [5.76, 3.478, 2.509], [5.148, 0.71, 1.707], [6.016, 9.729, 4.712], [1.039, 6.737, 7.665], [4.451, 8.041, 10.859], [8.188, 10.174, 7.359], [8.714, 9.968, 3.28], [1.235, 4.801, 4.756], [3.093, 5.665, 6.285], [3.258, 4.934, 2.691], [10.778, 2.661, 2.523], [9.511, 1.064, 5.584], [10.895, 5.489, 1.817], [7.74, 8.386, 10.136], [2.213, 6.113, 10.682], [10.07, 9.335, 10.723], [9.863, 6.255, 4.54], [9.314, 0.476, 1.317], [3.843, 2.362, 9.378], [6.529, 9.541, 1.836], [5.854, 9.285, 8.252], [2.243, 0.306, 9.122], [8.003, 1.996, 8.189], [9.188, 3.447, 10.283], [7.628, 1.598, 3.2], [4.678, 6.879, 4.664], [6.402, 2.926, 10.743], [4.881, 10.886, 10.238], [2.186, 2.333, 3.751], [4.243, 6.401, 8.708], [7.824, 0.25, 10.359], [7.086, 2.604, 5.657], [0.268, 8.689, 2.499], [6.916, 5.232, 4.901], [0.577, 1.181, 0.131], [4.226, 8.992, 2.781], [3.184, 2.45, 1.369], [5.438, 0.731, 7.515], [2.509, 10.511, 1.542], [2.931, 8.759, 7.753], [7.782, 7.782, 4.784]], "Sn": [[1.469, 1.434, 1.928], [8.359, 6.16, 5.999], [5.18, 5.527, 6.131], [6.969, 0.177, 8.624], [8.45, 9.539, 1.081], [10.063, 10.575, 6.857], [7.305, 3.52, 3.842], [0.701, 10.355, 9.93], [2.16, 9.176, 3.153], [3.754, 6.349, 1.078], [2.073, 0.865, 5.102], [6.364, 4.682, 0.981], [3.961, 3.076, 3.245], [9.445, 1.518, 10.568], [8.975, 2.773, 6.485], [4.704, 1.861, 0.096], [2.468, 7.322, 9.089], [6.194, 0.226, 3.386], [10.652, 4.502, 3.497], [9.627, 8.215, 3.748], [2.828, 6.106, 4.244], [4.527, 9.798, 0.986], [9.478, 8.012, 9.174], [1.254, 4.894, 6.823]]}}, "structure_relaxed_by_dft": {"cubic_cell_side_angstrom": 10.931, "positions_angstrom": {"In": [[6.033, 7.891, 3.364], [7.33, 3.847, 8.937], [3.856, 4.37, 9.107], [3.942, 10.484, 8.272], [0.621, 7.33, 0.892], [6.81, 8.84, 6.383], [5.067, 2.327, 6.274], [6.026, 7.398, 9.354], [9.623, 0.904, 3.397], [9.292, 5.218, 0.465], [1.472, 1.971, 8.12], [1.382, 8.599, 6.361]], "O": [[7.24, 5.561, 10.246], [4.744, 1.397, 4.26], [10.443, 9.114, 5.446], [2.708, 9.938, 4.955], [0.971, 0.279, 6.66], [1.68, 8.638, 10.395], [10.396, 0.828, 8.826], [8.557, 4.59, 7.289], [10.886, 9.218, 8.219], [1.676, 7.626, 4.579], [5.656, 6.416, 1.861], [8.075, 4.513, 2.074], [1.92, 4.008, 8.454], [8.79, 7.662, 1.887], [4.518, 3.941, 4.99], [4.527, 4.732, 0.146], [0.042, 3.193, 6.847], [9.214, 3.604, 4.559], [3.013, 1.829, 6.584], [8.914, 7.485, 7.347], [10.31, 6.567, 10.218], [2.396, 7.268, 2.189], [0.781, 0.241, 3.498], [5.483, 4.093, 7.644], [6.45, 6.786, 7.07], [5.747, 3.476, 2.504], [5.133, 0.708, 1.697], [5.996, 9.721, 4.696], [1.032, 6.735, 7.663], [4.443, 8.021, 10.832], [8.174, 10.124, 7.378], [8.675, 9.95, 3.281], [1.222, 4.79, 4.754], [3.077, 5.648, 6.294], [3.243, 4.927, 2.687], [10.764, 2.666, 2.507], [9.468, 1.046, 5.572], [10.882, 5.483, 1.804], [7.733, 8.379, 10.116], [2.217, 6.084, 10.646], [10.071, 9.303, 10.72], [9.84, 6.238, 4.528], [9.323, 0.471, 1.319], [3.861, 2.353, 9.34], [6.51, 9.519, 1.817], [5.83, 9.256, 8.243], [2.242, 0.312, 9.114], [7.972, 1.976, 8.176], [9.176, 3.449, 10.263], [7.616, 1.601, 3.178], [4.667, 6.874, 4.663], [6.411, 2.916, 10.732], [4.896, 10.871, 10.196], [2.177, 2.335, 3.758], [4.251, 6.393, 8.682], [7.823, 0.234, 10.359], [7.065, 2.59, 5.634], [0.261, 8.68, 2.501], [6.897, 5.22, 4.896], [0.586, 1.201, 0.119], [4.212, 8.977, 2.77], [3.173, 2.451, 1.359], [5.457, 0.709, 7.468], [2.492, 10.493, 1.518], [2.933, 8.756, 7.733], [7.761, 7.773, 4.778]], "Sn": [[1.465, 1.437, 1.922], [8.34, 6.148, 5.987], [5.165, 5.524, 6.135], [6.944, 0.152, 8.636], [8.431, 9.523, 1.07], [10.034, 10.549, 6.845], [7.293, 3.519, 3.832], [0.708, 10.339, 9.928], [2.153, 9.156, 3.144], [3.74, 6.33, 1.077], [2.08, 0.859, 5.098], [6.359, 4.68, 0.985], [3.949, 3.074, 3.24], [9.431, 1.524, 10.555], [8.946, 2.758, 6.476], [4.703, 1.867, 0.09], [2.484, 7.318, 9.072], [6.182, 0.233, 3.372], [10.628, 4.498, 3.482], [9.602, 8.203, 3.741], [2.823, 6.083, 4.254], [4.508, 9.782, 0.968], [9.468, 8.006, 9.15], [1.225, 4.891, 6.825]]}}, "run_times": ["r²SCAN response to a field in our DFT code, 4 runs (97 to 102 atoms): 28 to 34 s each on one H100."]}